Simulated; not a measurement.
{"formula": "Cs3IBr", "space_group": "P2_1/m", "property": "plasma frequency and Fermi velocity", "method": {"name": "r²SCAN+rVV10", "program": "The DFT code and BoltzTraP2 26.3.1", "known_error": "In our tests on 28 metals, its plasma frequencies missed the measured ones by 13% in the median and were mostly too high, most of all in the magnets Fe and FeSn, at 1.7 and 2.6 times the measured."}, "notes": ["BoltzTraP2 interpolated the bands from 252 irreducible k-points. The sums over the Fermi surface are at 300 K, without spin–orbit coupling. The plasma frequency is Drude's, unscreened. All electrons are taken to have one mean free path λ, which isn't calculated. Correlations that make electrons heavier are left out.", "These are the figures of the magnetic order that is given, and can change much with that order.", "The remaining notes are on the crystal's structure and ground state.", "Without a U, r²SCAN+rVV10 can turn an insulating oxide or halide with moments into a metal."], "caution": "Some of these results are doubtful; see the notes after them.", "values": {"plasma_frequency_eV": 1.1, "rms_fermi_velocity_1e5_m_per_s": 3.76, "resistivity_times_mean_free_path_1e-16_ohm_m2": 154, "lowest_plasma_frequency_eV": 0.24, "highest_plasma_frequency_eV": 1.87, "resistivity_times_mean_free_path_along_best_axis_1e-16_ohm_m2": 54.0, "resistivity_times_mean_free_path_along_worst_axis_1e-16_ohm_m2": null, "spin_polarisation_of_current_percent": 27}, "structure": {"cell": {"a": 9.24, "b": 5.044, "c": 13.94, "beta": 104.31}, "sites": [["Cs", "2e", 0.0055, 0.25, 0.3245], ["Cs", "2e", 0.2625, 0.25, 0.9926], ["Cs", "2e", 0.4848, 0.25, 0.6785], ["I", "2e", 0.7496, 0.25, 0.5031], ["Br", "2e", 0.6288, 0.25, 0.1642]], "relaxed_in": "r²SCAN+rVV10", "starting_structure": "a calculated one from the Alexandria database"}, "ground_state": {"method": "r²SCAN+rVV10", "program": "dft", "energy_above_hull_meV_per_atom": 76, "magnetic_order": "ferromagnetic", "kind_of_order_is_decided_in_this_method": false}, "notes_on_the_results": {"notes": ["The plasma frequency is 1.87 eV along b, 0.28 at 6° from c and 0.24 at 6° from the normal to the bc plane, with a root mean square of 1.10.", "The resistivity times λ is 54.0 × 10⁻¹⁶ Ω m² along b, 1800 at 2° from c and 2700 at 2° from the normal to the bc plane, with a harmonic mean of 154. A product of over 999 isn't given as a value, since it is only rough, and the k-mesh's noise can make it far too low.", "The mean plasma frequency is 0.88 eV for the majority spin and 0.67 eV for the minority spin, which add in squares. In these sums the two spins have 0.14 and 0.07 states per eV and atom, with root-mean-square velocities of 3.68 and 3.90 × 10⁵ m/s. With one relaxation time, the current's spin polarisation is 27%, in favour of the majority spin.", "Its free electrons move almost only along one direction. Such a metal often opens a gap by a Peierls distortion, which needs a larger cell or less symmetry than the relaxation allows.", "The remaining notes are on the crystal's structure and ground state.", "The magnetic order is undecided, since no order with opposed spins was tried. DFT often gives a metal weak moments that the real one lacks, so this one's may not be real."]}, "run_times": {"this_property": ["r²SCAN+rVV10 single point with band energies, 5 runs (10 atoms, 150 k-points, spin-polarised): from 58 s (bands at 252 k-points) to 2.8 min (bands at 320 k-points) on 16 vCPUs, summing to 9.1 min.", "BoltzTraP2, band interpolation and Boltzmann transport, 3 runs (10 atoms, 6 bands): from 2 s (39 irreducible k-points) to 2 s (252 irreducible k-points) on 4 vCPUs (AMD EPYC), summing to 6 s.", "Together these used 2.4 vCPU-hours."]}}